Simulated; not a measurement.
{"formula": "MnF2", "space_group": "P4_2/mnm", "property": "the optical frequencies, with the atoms that move in each", "method": {"name": "lattice dynamics at Γ, starting from the crystal as relaxed in BEEF-vdW", "program": "VASP 6.6.1", "run_in": "BEEF-vdW", "as_run": ["VASP calculated the vibrations at Γ from displacements in BEEF-vdW, for the relaxed crystal, in its magnetic order."], "in_general": "The harmonic frequencies at the zone centre of the primitive cell are calculated in the ground state's own method and magnetic order, for a metal or an insulator. They leave out the longitudinal shift, anharmonicity and the rest of the zone, so they can't show that a crystal is stable. Against 15 or more crystals' measurements, r²SCAN's and HSE06's highest frequency was typically 2 or 3% off, more if soft. Our DFT code gives the force constants, or VASP the forces on displaced atoms, from which our own scripts take them. The scripts impose the crystal's symmetry and the acoustic sum rule, and find the modes."}, "notes": ["VASP calculated the vibrations at Γ from displacements in BEEF-vdW, for the relaxed crystal, in its magnetic order."], "values": {"lowest_optical_vibration_at_Γ_in_cm⁻¹": 68, "highest_vibration_at_Γ_without_the_longitudinal_shift_in_cm⁻¹": 437}, "structure": {"cell": {"a": 4.99, "c": 3.355}, "sites": [["Mn", "2a", 0, 0, 0], ["F", "4f", 0.3039, 0.3039, 0]], "relaxed_in": "BEEF-vdW", "starting_structure": "a measured one from the Crystallography Open Database"}, "notes_on_the_results": {"notes": ["Optical vibrations at Γ in cm⁻¹, each with the element that has the largest share of its kinetic energy: 68 (100% F), 116 (82% Mn), 156 (×2, 72% F), 207 (×2, 100% F), 224 (100% F), 237 (×2, 98% Mn), 242 (59% F), 285 (82% F), 288 (100% F), 317 (×2, 85% F), 437 (100% F). In a polar crystal these are the transverse frequencies.", "Each element's frequency in cm⁻¹, if one of its atoms moved in every primitive cell, all in step, with the other atoms held, as a root mean square over sites and directions: Mn 184 and F 246. That leaves out the forces between an atom and its own copies, the nearest 3.4 Å away, so an atom that moved alone could be far faster. The root mean square of all the frequencies at Γ, with the three acoustic ones as zero, is 227 cm⁻¹."]}, "run_times": {"this_calculation": ["VASP, BEEF-vdW forces in one displaced cell for Γ phonons, 5 runs (6 atoms, 160 k-points, spin-polarised): 82 s to 2.7 min each on 16 vCPUs, summing to 10 min."]}}